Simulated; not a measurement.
{"formula": "Mg2FeH6", "space_group": "Fm-3m", "property": "Mössbauer parameters", "of": {"nucleus": "57Fe"}, "method": {"name": "r²SCAN", "program": "dft", "known_error": "In our tests its isomer shifts missed 37 measured ones by 0.07 mm/s on average, and its splittings were typically a quarter off, but far more in FeSi, FeP and FeSe and where d orbitals are nearly degenerate."}, "notes": ["The parameters are for atoms at rest. Velocities are for the γ ray of 14.41 keV.", "The isomer shift is against α-iron, at room temperature, from the density at the nucleus by a straight line that is fitted to the measured shifts of 37 sites.", "The remaining notes are on the crystal's structure and ground state.", "The gap in r²SCAN is typically 20 to 30% too narrow, by our tests."], "values": {"sites": {"Fe": {"isomer_shift_mm_per_s": -0.09, "quadrupole_splitting_mm_per_s": 0}}}, "structure": {"cell": {"a": 6.359}, "sites": [["Mg", "8c", 0.25, 0.25, 0.25], ["Fe", "4a", 0, 0, 0], ["H", "24e", 0.243, 0, 0]], "relaxed_in": "r²SCAN", "starting_structure": "a measured one, of the deuterated compound, from the Crystallography Open Database"}, "ground_state": {"method": "r²SCAN", "program": "dft", "energy_above_hull_meV_per_atom": 0, "magnetic_order": "none"}, "notes_on_the_results": {"notes": ["By Löwdin's projections, Fe's d orbitals hold 7.36 electrons. These counts move charge from anions to cations, so they compare only between sites with like neighbours, and to about 0.03 electron."]}, "run_times": {"this_property": ["r²SCAN single point with electric field gradients (9 atoms, 9×9×9 k-mesh): 4 s on 4 vCPUs (AMD EPYC).", "r²SCAN single point (9 atoms, 9×9×9 k-mesh): 4 s on 4 vCPUs (AMD EPYC).", "Together these used 32 vCPU-seconds."]}}